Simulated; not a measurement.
{"what": "The passage of one Rh atom through monolayer 1T-HfS₂ with no defect.", "series": ["Metals through monolayer 1T-HfS₂ with no defect (the metal changes)", "Rh through openings in monolayer 1T-HfS₂ (the opening changes)", "Rh through sheets with no defect (the sheet changes)"], "method": "Plane-wave PAW DFT in our DFT code, with a smooth cutoff about 450 eV, Gaussian smearing of 0.01 eV, a dipole correction and a search for lower electronic states at each minimum and top. Structures, and every value that names no other method, are from r²SCAN+rVV10 on Γ alone, at its own lattice constant. The values of HSE06+rVV10, rev-vdW-DF2, RPBE are single points at those structures, and not their own minima or saddles. HSE06's rVV10 has our DFT code's own fitted damping. RPBE has no dispersion. Each value under energies includes the change that r²SCAN+rVV10 gave on a Γ-centred 3×3 k-mesh. The periodic cell is neutral, with one guest, and the sheet free-standing, with no substrate, metal film or field. Energies are static, with no zero-point or thermal terms, and with collinear spin and no spin–orbit coupling.", "search": "The learned potential PET-MAD-S 1.6 proposed the structures: it dropped the atom on up to ten spots of each face (or of one, where they're alike) and put it at 16 random places in the sheet, all within 2.4 Å of the cell's middle, and relaxed 13 ways through, of which 2 had their minima relaxed in DFT. The minima and tops given here were then relaxed in r²SCAN+rVV10, with every atom free and the cell fixed, the tops by a climbing elastic band. The atom was also dropped on any of the usual sites that those lacked in r²SCAN+rVV10 itself. The path is the lowest over all those hops, which may be joined through copies by symmetry. Hops that looked far lower than the highest weren't climbed. No path was tried on which the atom stays behind in place of one of the sheet's, so a lower route may exist.", "lab_check": "The barriers are unchecked, as we found no measured one for a metal's passage through a known opening. Against related measurements, mostly on supported sheets or bulk crystals, r²SCAN+rVV10 missed two of our marks. Taking a top under the free atom's energy plus 0.3 eV as passable, it gave 4 of 5 reported outcomes (3 of them inferred with DFT's help), but not the only one that was blocked, Au at bilayer silica. For K on graphene it gave a binding 46% (0.46 eV) stronger, and a height just over 7% lower, than those on graphite, against marks of 25% and 7%. It met our marks on 6 bond lengths in graphene's holes (1.2% off on average; 4 are EXAFS fits of N-doped carbon powders) and on adatoms' sites and magnetism (5 of 6 right, but not Co's site).", "known_errors": "The search can miss a lower path or minimum. A second one, with other random starts and twice the effort, moved 5 of 58 random cases' barriers by over 0.1 eV: one down by 0.4 eV (53%), and four up by 8 to 14%. Another learned potential led DFT to a barrier over 0.1 eV lower in 2 of 27 (by 4 to 5%), and to such a deeper minimum in 1 of 28 (by 7% of its binding). Cells about twice as large moved 10 barriers by 0.05 eV on average (1.5% of their mean, but 45% of the smallest), and their binding energies by up to 7%, though the cases that depend most on the k-mesh weren't among them. In 4 cases VASP, on the same structures, differed by up to 0.02 eV in the barrier (at most 8%) and up to 0.13 eV in the binding energy (29% of that one).", "definitions": "A minimum counts if the guest has pulled none of the sheet's atoms from its place, or else only where no other was found. A landing is the lowest such one that an atom dropped from that side relaxed into, which can lie within the sheet, or at which the proposed paths stopped at over 1.9 Å from the middle on that side, if the way from there has the same top. A barrier is the path's top over that landing, so it leaves out the energy to get away again afterwards. The binding energy is the free atom's and the empty sheet's, less that of the deepest minimum that counts, which needn't lie on the path. A height is over the sheet's middle plane, as that lies about the atom. The solid metal is fcc Rh.", "empty_sheet": {"cell": "Hf16S32", "unstrained_lattice_constant_A": 3.633, "faces_are_alike": true, "widest_straight_channel_radius_to_the_nuclei_A": 1.21, "cell_moment_muB": {"r²SCAN+rVV10": 0.0, "HSE06+rVV10": 0.0, "rev-vdW-DF2": 0.0, "RPBE": 0.0}, "highest_filled_and_lowest_empty_level_from_the_upper_vacuum_eV": {"r²SCAN+rVV10": [-6.69, -5.09], "HSE06+rVV10": [-7.04, -4.94]}}, "free_atom_moment_muB": {"r²SCAN+rVV10": 3.0, "HSE06+rVV10": 3.0, "rev-vdW-DF2": 3.0, "RPBE": 3.0}, "energies": {"barrier_from_above_eV": {"r²SCAN+rVV10": 2.48, "HSE06+rVV10": 2.47, "rev-vdW-DF2": 2.3, "RPBE": 2.41}, "binding_energy_eV": {"r²SCAN+rVV10": 4.2, "HSE06+rVV10": 3.94, "rev-vdW-DF2": 4.64, "RPBE": 3.62}, "top_over_the_free_atom_eV": {"r²SCAN+rVV10": -1.72, "HSE06+rVV10": -1.47, "rev-vdW-DF2": -2.34, "RPBE": -1.21}, "deepest_minimum_over_the_solid_metal_eV": {"r²SCAN+rVV10": 1.59}, "top_over_the_solid_metal_eV": {"r²SCAN+rVV10": 4.06}}, "agreement": {"barrier_from_above": "The 4 functionals span 0.18 eV (7% of r²SCAN+rVV10's value), and agree on the sign.", "binding_energy": "The 4 functionals span 1.02 eV (24% of r²SCAN+rVV10's value), and agree on the sign.", "top_over_the_free_atom": "The 4 functionals span 1.13 eV (66% of r²SCAN+rVV10's value), and agree on the sign."}, "rates": {"about": "log₁₀ of the passages a second of an atom at the upper landing, by Arrhenius's law with an assumed, and not calculated, attempt frequency of 10¹³ per second. It leaves out getting away on the far side, and the atom's leaving by easier ways.", "at_100_C": {"r²SCAN+rVV10": -20.5, "HSE06+rVV10": -20.4, "rev-vdW-DF2": -18.1, "RPBE": -19.5, "spread_in_decades": 2.4}, "at_400_C": {"r²SCAN+rVV10": -5.6, "HSE06+rVV10": -5.5, "rev-vdW-DF2": -4.2, "RPBE": -5.0, "spread_in_decades": 1.3}}, "landing_from_above": {"height_A": 2.03, "nearest_neighbours_A": {"S": [2.3, 2.31, 2.31], "Hf": [2.85, 2.88, 2.89]}, "guest_hirshfeld_moment_muB": 0.67, "guest_bader_charge_e": 0.06, "largest_move_of_a_sheet_atom_A": 0.18, "cell_moment_muB": {"r²SCAN+rVV10": 1.0, "HSE06+rVV10": 1.0, "rev-vdW-DF2": 1.0, "RPBE": 1.0}, "highest_filled_and_lowest_empty_level_from_the_upper_vacuum_eV": {"r²SCAN+rVV10": [-5.77, -5.41], "HSE06+rVV10": [-6.26, -4.91]}}, "top_of_the_path": {"height_A": -0.69, "nearest_neighbours_A": {"S": [2.34, 2.49, 2.64], "Hf": [2.47, 2.58, 2.82]}, "guest_hirshfeld_moment_muB": 0.69, "guest_bader_charge_e": -0.08, "sheet_bonds_opened": ["Hf–S from 2.54 to 4.78 Å"], "largest_move_of_a_sheet_atom_A": 1.19, "cell_moment_muB": {"r²SCAN+rVV10": 1.0, "HSE06+rVV10": 1.0, "rev-vdW-DF2": 1.0, "RPBE": 1.0}, "highest_filled_and_lowest_empty_level_from_the_upper_vacuum_eV": {"r²SCAN+rVV10": [-5.93, -5.28], "HSE06+rVV10": [-6.39, -4.86]}, "energy_of_bending_the_sheet_alone_eV": 2.61}, "path": {"about": "From above to below, in r²SCAN+rVV10, without the finer mesh. Energies count from the landing from above, and the images' include the smearing's entropy.", "steps": [{"minimum_eV": 0.0, "height_A": 2.03, "nearest_neighbours_A": {"S": [2.3, 2.31, 2.31], "Hf": [2.85, 2.88, 2.89]}}, {"hop": "not climbed, as it looked far lower than the highest"}, {"minimum_eV": 0.65, "height_A": 1.1, "nearest_neighbours_A": {"S": [2.34, 2.34, 2.55], "Hf": [2.43, 2.86, 2.86]}}, {"hop": "climbed", "top_eV": 2.31, "images_height_A": [1.1, 1.77, 2.03, 0.92, -0.93, -0.69, -1.85, -1.95, -1.1], "images_eV": [0.65, 0.75, 0.01, 1.3, 1.27, 2.31, 0.64, 0.27, 0.65], "images_cell_moment_muB": [1.0, 1.0, 1.0, 1.0, 1.0, 1.0, 1.0, 1.0, 1.0], "its_dips_relaxed": [{"minimum_eV": 0.0, "height_A": 2.03, "nearest_neighbours_A": {"S": [2.3, 2.31, 2.31], "Hf": [2.85, 2.89, 2.89]}}, {"minimum_eV": 0.0, "height_A": -2.03, "nearest_neighbours_A": {"S": [2.3, 2.31, 2.31], "Hf": [2.85, 2.88, 2.89]}}]}, {"minimum_eV": 0.65, "height_A": -1.1, "nearest_neighbours_A": {"S": [2.34, 2.34, 2.55], "Hf": [2.43, 2.86, 2.86]}}, {"hop": "not climbed, as it looked far lower than the highest"}, {"minimum_eV": 0.0, "height_A": -2.03, "nearest_neighbours_A": {"S": [2.3, 2.31, 2.31], "Hf": [2.85, 2.88, 2.89]}}], "higher_paths_tops_eV": [2.35]}, "structures": {"about": "Cartesian positions in Å, from r²SCAN+rVV10, of the guest and of 24 of the sheet's atoms about its way.", "cell": [[14.533, 0.0, 0.0], [-7.267, 12.586, 0.0], [0.0, 0.0, 17.0]], "empty": ["Hf -0.91 1.57 0.00", "S 0.91 0.52 1.44", "S -0.91 -0.52 -1.44", "S -0.91 3.67 1.44", "S -2.72 2.62 -1.44", "Hf 2.73 -4.72 0.00", "Hf 0.91 -1.57 0.00", "S 2.73 -2.62 1.44", "S 0.91 -3.67 -1.44", "Hf 2.72 1.57 0.00", "S 4.54 0.53 1.44", "S 2.73 -0.52 -1.44", "Hf 0.91 4.72 0.00", "S 2.72 3.67 1.44", "S 0.91 2.62 -1.44", "Hf 4.54 -1.57 0.00", "S -4.54 -2.62 1.44", "Hf -4.54 1.57 0.00", "S -2.73 0.53 1.44", "S -4.54 -0.52 -1.44", "Hf -0.91 -4.72 0.00", "Hf -2.72 -1.57 0.00", "S -0.91 -2.62 1.44", "S -2.72 -3.67 -1.44"], "landing_from_above": ["Rh -0.88 -0.54 2.06", "Hf -0.90 1.55 0.07", "S 1.04 0.62 1.52", "S -0.91 -0.52 -1.44", "S -0.91 3.67 1.46", "S -2.69 2.62 -1.43", "Hf 2.72 -4.71 0.01", "Hf 0.87 -1.55 0.06", "S 2.72 -2.62 1.46", "S 0.92 -3.64 -1.42", "Hf 2.73 1.57 -0.06", "S 4.55 0.54 1.42", "S 2.70 -0.55 -1.42", "Hf 0.91 4.72 0.00", "S 2.75 3.68 1.41", "S 0.88 2.62 -1.43", "Hf 4.54 -1.57 0.01", "S -4.54 -2.63 1.46", "Hf -4.55 1.58 -0.08", "S -2.82 0.58 1.49", "S -4.52 -0.56 -1.43", "Hf -0.91 -4.73 -0.06", "Hf -2.70 -1.57 0.07", "S -0.93 -2.78 1.52", "S -2.74 -3.64 -1.43"], "top_of_the_path": ["Rh 0.01 -0.77 -0.74", "Hf -1.05 1.56 -0.48", "S 0.71 0.50 1.28", "S -1.62 -0.15 -2.31", "S -0.91 3.55 1.24", "S -2.94 2.81 -1.65", "Hf 2.85 -4.87 0.25", "Hf 1.36 -1.92 0.98", "S 3.24 -2.90 2.03", "S 1.09 -3.52 -0.99", "Hf 2.69 1.55 -0.03", "S 4.51 0.57 1.53", "S 2.63 -0.78 -1.04", "Hf 0.91 4.70 -0.09", "S 2.68 3.64 1.41", "S 1.01 2.64 -1.58", "Hf 4.68 -1.61 0.22", "S -4.43 -2.55 1.23", "Hf -4.62 1.62 -0.15", "S -2.75 0.55 1.12", "S -4.79 -0.43 -1.65", "Hf -0.90 -4.69 0.06", "Hf -2.73 -1.41 -0.50", "S -1.05 -2.45 1.33", "S -2.63 -3.74 -1.54"]}, "run_times": ["relaxation with r²SCAN+rVV10 in our DFT code (3 atoms): 8 s on 8 vCPUs (AMD EPYC).", "starting structures, relaxed by the learned potential PET-MAD-S 1.6 (48 atoms): 26 s on 4 vCPUs (AMD EPYC).", "r²SCAN+rVV10 relaxations in our DFT code, with searches for lower electronic states, 10 runs (48 to 49 atoms): 41 to 378 s each on 16 vCPUs (AMD EPYC, Intel Xeon).", "a search for resting places and paths, by the learned potential PET-MAD-S 1.6 (49 atoms): 501 s on 8 vCPUs (AMD EPYC).", "r²SCAN+rVV10 climbing elastic band in our DFT code, with a search for lower electronic states at its top, 3 runs (49 atoms): 787 to 1,232 s each on 16 vCPUs (AMD EPYC).", "single points in our DFT code, with searches for lower electronic states, by r²SCAN+rVV10, rev-vdW-DF2, RPBE, 4 runs (1 to 49 atoms): 60 to 611 s each on 16 vCPUs (AMD EPYC).", "HSE06+rVV10 single point in our DFT code, started from r²SCAN+rVV10's, with searches for lower electronic states, 4 runs (1 to 49 atoms): 14 to 40 s each on one H200.", "single points in our DFT code, with searches for lower electronic states, by r²SCAN+rVV10 (48 atoms): 43 s on 16 vCPUs (AMD EPYC).", "r²SCAN+rVV10 relaxation of the solid metal in our DFT code (1 atoms): 10 s on 8 vCPUs (AMD EPYC)."]}